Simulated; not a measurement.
{"formula": "Mg3Zr2Pt2", "space_group": "R-3m", "property": "electric field gradients and quadrupole couplings", "method": {"name": "r²SCAN", "program": "dft", "known_error": "These runs use's own PAW data, which differ from the ground state's."}, "notes": ["The gradients are for atoms at rest. Vzz is the tensor's principal value of largest size. A coupling is the size of eQVzz/h, for the isotope's tabulated quadrupole moment Q (Stone, IAEA, INDC(NDS)-0833, 2021). A site's number counts its element's sites in the structure's order.", "Spin–orbit coupling is left out, which can move the gradients at and beside Pt. In our tests it moved some heavy elements' by next to nothing, and Bi's in Bi₂Se₃ by over half.", "We haven't compared a gradient at Pt with measurement, so the known error doesn't cover it."], "caution": "Some of these results are doubtful; see the notes after them.", "values": {"sites": {"Mg1": {"Vzz_1e21_V_per_m2": -0.06, "asymmetry": 0.0, "isotope": "25Mg", "quadrupole_coupling_size_MHz": 0.278, "highest_NQR_line_MHz": 0.083}, "Mg2": {"Vzz_1e21_V_per_m2": -1.26, "asymmetry": 0.0, "isotope": "25Mg", "quadrupole_coupling_size_MHz": 6.06, "highest_NQR_line_MHz": 1.82}, "Zr": {"Vzz_1e21_V_per_m2": 8.92, "asymmetry": 0.0, "isotope": "91Zr", "quadrupole_coupling_size_MHz": 37.9, "highest_NQR_line_MHz": 11.4}, "Pt": {"Vzz_1e21_V_per_m2": 9.96, "asymmetry": 0.0, "Vzz_axis": "along c (along its bonds to Mg and Zr)"}}}, "structure": {"cell": {"a": 4.732, "c": 21.387}, "sites": [["Mg", "3a", 0, 0, 0], ["Mg", "6c", 0, 0, 0.137], ["Zr", "6c", 0, 0, 0.3907], ["Pt", "6c", 0, 0, 0.2627]], "relaxed_in": "r²SCAN", "starting_structure": "a guess, made by putting other elements into another crystal's structure, and relaxing or resizing it with learned potentials"}, "ground_state": {"method": "r²SCAN", "program": "dft", "energy_above_hull_meV_per_atom": 5, "magnetic_order": "none"}, "notes_on_the_results": {"notes": ["By Löwdin's projections in the DFT code, Pt's d orbitals hold 9.02 electrons, and dxy + dx²−y² − (dxz + dyz)/2 − dz² is −0.02, with z along the axis of Vzz. These counts move charge from anions to cations, so they compare only between sites with like neighbours, and to about 0.03 electron. A positive imbalance makes Vzz more positive, but uneven p orbitals, which aren't counted, often outweigh it.", "The gradient at Pt is what is left of large parts that cancel.", "At Mg1, Mg2 and Zr, a coarser mesh of k-points may change the gradient by up to a quarter, or by 0.04 × 10²¹ V/m² where it is small."]}, "run_times": {"this_property": ["r²SCAN single point with electric field gradients (7 atoms, 2,916 k-points): 59 s on 4 vCPUs (Intel Xeon).", "r²SCAN single point with electric field gradients on a coarser k-mesh as a check (7 atoms, 1,372 k-points): 26 s on 4 vCPUs (Intel Xeon).", "r²SCAN single point (7 atoms, 864 k-points): 23 s on 4 vCPUs (AMD EPYC).", "Together these used 7.2 vCPU-minutes."]}}